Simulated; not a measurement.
{"formula": "Ti3Hg", "space_group": "Pm-3n", "property": "orbital make-up of the electronic states", "method": {"name": "r²SCAN, with Löwdin's projections of the states", "program": "our DFT code", "known_error": "In our tests on 61 crystals, our DFT code and VASP agreed within 0.05 eV on a centre and 1 point on a share nine times in ten, but another choice of orbitals often changes a share by 10 to 60% of itself, and typically moves a centre by 0.1 eV, or by 0.3 for an early metal's d and 0.7 for a metal's p."}, "notes": ["Our DFT code projects the states on free atoms' orbitals, made orthogonal by Löwdin's method, and our own script averages over energy, so counts and shares are approximate.", "A shell's centre is the mean energy of the middle 80% of its filled states, over all its element's atoms, and its marks are the means around their 10% and 90% points. Its count includes its share of the bonds, so a formally empty shell has one too.", "Energies are from the Fermi level, and states are counted down to −17 eV. A shell may have gaps between its marks, so its centre is a mean and needn't be a level. Weight in a distant band can pull a mark far out, and the centre too.", "Densities of states are of both spins, and are converged to about 5%, except beside narrow peaks and in dips. Those at the Fermi level are averaged over about 0.1 eV, so beside a steep edge they take in its tail.", "The rest of the states lies in shells that aren't named, such as most elements' outer s, or in no orbital, as between the atoms. Most metals' empty p shells aren't projected on, so their neighbours' counts and shares take in part of that weight.", "These states are calculated without spin–orbit coupling, which would split Hg 5d."], "caution": "The crystal's structure or ground state is in some doubt; see the notes after the results.", "structure": {"cell": {"a": 5.175}, "sites": [["Ti", "6c", 0.25, 0, 0.5], ["Hg", "2a", 0, 0, 0]], "relaxed_in": "r²SCAN", "starting_structure": "a measured one from the Crystallography Open Database"}, "values": {"filled_shells": {"Ti 3d": {"electrons_per_atom": 3.0, "centre_eV": -1.12, "lower_mark_eV": -3.6, "upper_mark_eV": -0.3}, "Hg 5d": {"electrons_per_atom": 9.8, "centre_eV": -8.04, "lower_mark_eV": -8.2, "upper_mark_eV": -7.9}}, "states_at_the_fermi_level_per_eV_per_atom": 0.83, "mean_states_per_eV_per_atom_in_ranges_from_the_fermi_level": {"−1.5 to 0 eV": 1.33, "−0.3 to 0 eV": 1.01, "0 to 0.3 eV": 0.53, "0 to 1.5 eV": 1.04}, "shares_at_the_fermi_level_percent": {"Ti 3d": 85, "Hg 5d": 2, "the rest": 13}, "states_at_the_fermi_level_per_eV_per_atom_of_its_element": {"Ti 3d": 0.94, "Hg 5d": 0.056}}, "ground_state": {"method": "r²SCAN", "program": "our DFT code", "energy_above_hull_meV_per_atom": 0, "magnetic_order": "antiferromagnetic"}, "notes_on_the_results": {"notes": ["Within 1.5 eV of the Fermi level the density of states, per eV and atom and averaged over about 0.1 eV, is highest (2.11) at +0.60 eV. It stays above half of that from +0.38 to +1.03 eV. Within 1.5 eV of the Fermi level it is lowest (0.35) at +1.35 eV.", "The remaining notes are on the crystal's structure and ground state.", "DFT often gives a metal weak moments that the real one lacks, so this one's may not be real."]}, "run_times": {"this_property": ["Our DFT code, r²SCAN single point with density of states (16 atoms, 175 k-points, 1,053-point k-mesh for the density of states, spin-polarised): 43 s on 16 vCPUs (AMD EPYC)."]}}